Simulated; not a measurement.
{"formula": "NaGdMgWO6", "space_group": "P2_1", "property": "orbital make-up of the electronic states", "method": {"name": "r²SCAN, with Löwdin's projections of the states", "program": "our DFT code", "known_error": "In our tests on 61 crystals, our DFT code and VASP agreed within 0.05 eV on a centre and 1 point on a share nine times in ten, but another choice of orbitals often changes a share by 10 to 60% of itself, and typically moves a centre by 0.1 eV, or by 0.3 for an early metal's d and 0.7 for a metal's p."}, "notes": ["Our DFT code projects the states on free atoms' orbitals, made orthogonal by Löwdin's method, and our own script averages over energy, so counts and shares are approximate.", "A shell's centre is the mean energy of the middle 80% of its filled states, over all its element's atoms, and its marks are the means around their 10% and 90% points. Its count includes its share of the bonds, so a formally empty shell has one too.", "What a shell has below the lowest energy that is counted, as in the 2s bands of N, O and F, is left out, so its count can be short.", "r²SCAN puts Gd's filled 4f states about 3 eV too high, and its empty ones too low.", "Energies are from the valence-band top, and states are counted down to −12 eV. A shell may have gaps between its marks, so its centre is a mean and needn't be a level. Weight in a distant band can pull a mark far out, and the centre too.", "The shares of the highest filled and the lowest empty state are means over any states that are degenerate with them. Those within 0.3 eV can differ, since a flatter band nearby can outweigh that state.", "The rest of the states lies in shells that aren't named, such as most elements' outer s, or in no orbital, as between the atoms. Most metals' empty p shells aren't projected on, so their neighbours' counts and shares take in part of that weight.", "The d shell of Gd is wide enough to take in part of the neighbours' states, so its weight in the filled states can be too high.", "These states are calculated without spin–orbit coupling, which would split Gd 4f and W 5d.", "The remaining notes are on the crystal's structure and ground state.", "In a wide-gap oxide of Ti, V, Nb, Ta, Mo or W, the gap in r²SCAN is typically 0 to 15% below the measured edge of absorption, by our tests.", "r²SCAN can choose the wrong magnetic order, or give one to a crystal that really has none."], "structure": {"cell": {"a": 5.378, "b": 5.506, "c": 7.813, "beta": 90.31}, "sites": [["Na", "2a", 0.2467, 0, 0.001], ["Gd", "2a", 0.2618, 0.0876, 0.5005], ["Mg", "2a", 0.2504, 0.5377, 0.7537], ["W", "2a", 0.2409, 0.5318, 0.2348], ["O", "2a", 0.0465, 0.217, 0.7784], ["O", "2a", 0.0699, 0.2359, 0.2174], ["O", "2a", 0.1552, 0.5037, 0.4949], ["O", "2a", 0.3272, 0.5586, 0.011], ["O", "2a", 0.4466, 0.8073, 0.3087], ["O", "2a", 0.4699, 0.8311, 0.6914]], "relaxed_in": "r²SCAN", "starting_structure": "a calculated one from the Open Quantum Materials Database"}, "values": {"filled_shells": {"Gd 5d": {"electrons_per_atom": 1.2, "centre_eV": -2.45, "lower_mark_eV": -4.6, "upper_mark_eV": -0.6}, "Gd 4f": {"electrons_per_atom": 7.1, "centre_eV": -2.02, "lower_mark_eV": -2.4, "upper_mark_eV": -1.4}, "W 5d": {"electrons_per_atom": 3.0, "centre_eV": -4.13, "lower_mark_eV": -4.8, "upper_mark_eV": -2.9}, "O 2p": {"electrons_per_atom": 5.0, "centre_eV": -2.02, "lower_mark_eV": -4.4, "upper_mark_eV": -0.3}}, "shares_within_0.3_eV_of_the_valence_band_top_percent": {"O 2p": 93, "Gd 4f": 3, "Gd 5d": 1, "the rest": 2}, "shares_within_0.3_eV_of_the_conduction_band_bottom_percent": {"W 5d": 62, "O 2p": 26, "Gd 5d": 3, "Gd 4f": 2, "the rest": 7}, "shares_of_the_highest_filled_state_percent": {"O 2p": 94, "Gd 4f": 3, "the rest": 2}, "shares_of_the_lowest_empty_state_percent": {"W 5d": 63, "O 2p": 23, "Gd 5d": 5, "Gd 4f": 2, "the rest": 7}}, "ground_state": {"method": "r²SCAN", "program": "our DFT code", "energy_above_hull_meV_per_atom": 0, "magnetic_order": "antiferromagnetic"}, "run_times": {"this_property": ["Our DFT code, r²SCAN single point with density of states (20 atoms, 100 k-points, 770-point k-mesh for the density of states, spin-polarised): 4.6 min on 16 vCPUs (AMD EPYC)."]}}